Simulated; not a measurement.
{"series": "On fluorinated wurtzite ZnO(10-10), with 11.9 F per nm², a compound of B hands one Cl to one Zn atom, and leaves with one of the surface's halogen atoms", "what_changes": "the ligands that stay", "about": "These values are gathered from the members' own records, and the series may have further members that aren't given here. A pair of members is compared in the methods that have both. The methods disagree on it if two put it in opposite orders, each by more than any stated margin, and it's otherwise too close to tell if one is within that margin. Signs are counted likewise. A percentage is null where the mean size is within the margin. Agreement between methods doesn't show that they're right.", "quantities": [{"quantity": "the adsorption energy, in eV", "methods_and_checks": ["A model of a step in thermal atomic layer etching. Materials and reagents are varied systematically, so this pair needn't be a known or workable etch. A star marks what is bound to the surface. Each gas is the one written molecule, though some would condense or form dimers, as those of Al and Ga do strongly. Plane-wave PAW DFT on slabs in the DFT code, with no zero-point terms. A learned potential proposed the structures, r²SCAN+rVV10 converged them, and any other method is a single point on those. This sort missed our check against the temperatures at which chlorosilanes begin to exchange Cl for F on fluoride powders, which tests only an order. Over 14 cases, the path's highest point over the free reagent in r²SCAN+rVV10 put 16 of 22 like pairs (73%) in the measured order, where the mark was 75% and chance gives 50%. No other reagent or sort of surface was tested. Si(CH₃)₄, which doesn't react, lay above SiCl₄ on 5 of the 5 fluorides that have both values, where the mark was 5 of 6. No single step's measured barrier was found. RPBE has no dispersion term, so can put a state that dispersion binds, as it does a large adsorbed molecule, far too high. The methods' agreement is therefore also counted without it. A search with twice the effort and another seed led DFT to a highest saddle or a product over 0.1 eV lower in 8 of 28 repeated cases (by up to 1.19 eV), and to another sort of outcome in 3. On bare oxides alone, it found a lower one in 4 of 7. "], "members": [{"member": "BCl₃", "note": "F* + BCl₃ → Cl* + BFCl₂. The gas is bound as an adduct, by its B to the surface's F. It's on the prepared surface, which can rebuild to a lower form. Its own record lists a doubt.", "r²SCAN+rVV10": -1.18, "HSE06-D3(BJ)": -1.1, "rev-vdW-DF2": -0.86, "RPBE": 0.22, "ωB97M-V": -1.1}, {"member": "BFCl₂", "note": "F* + BFCl₂ → Cl* + BF₂Cl. The gas is bound as an adduct, by its B to the surface's F. It's on the prepared surface, which can rebuild to a lower form. Its own record lists a doubt.", "r²SCAN+rVV10": -1.18, "HSE06-D3(BJ)": -1.09, "rev-vdW-DF2": -0.86, "RPBE": 0.08, "ωB97M-V": -1.08}, {"member": "BF₂Cl", "note": "F* + BF₂Cl → Cl* + BF₃. The gas is bound as an adduct, by its B to the surface's F. It's on the prepared surface, which can rebuild to a lower form.", "r²SCAN+rVV10": -1.11, "HSE06-D3(BJ)": -0.95, "rev-vdW-DF2": -0.75, "RPBE": 0.13, "ωB97M-V": -1.01}], "agreement": {"margin": 0.03, "all methods but RPBE": {"on_each_member's_sign": {"agree": 3, "disagree": 0}, "on_each_pair's_order": {"agree": 2, "disagree": 0, "too_close_to_tell": 1}}, "all methods": {"on_each_member's_sign": {"agree": 0, "disagree": 3}, "on_each_pair's_order": {"agree": 1, "disagree": 1, "too_close_to_tell": 1}}, "HSE06-D3(BJ) against r²SCAN+rVV10": {"on_each_member's_sign": {"agree": 3, "disagree": 0}, "on_each_pair's_order": {"agree": 2, "disagree": 0, "too_close_to_tell": 1}, "mean_difference": 0.11, "mean_absolute_difference_as_percent_of_the_mean_size": 9.5, "mean_absolute_difference_in_changes_between_members_as_percent_of_their_mean_size": 114.3}, "rev-vdW-DF2 against r²SCAN+rVV10": {"on_each_member's_sign": {"agree": 3, "disagree": 0}, "on_each_pair's_order": {"agree": 2, "disagree": 0, "too_close_to_tell": 1}, "mean_difference": 0.333, "mean_absolute_difference_as_percent_of_the_mean_size": 28.8, "mean_absolute_difference_in_changes_between_members_as_percent_of_their_mean_size": 57.1}, "ωB97M-V against r²SCAN+rVV10": {"on_each_member's_sign": {"agree": 3, "disagree": 0}, "on_each_pair's_order": {"agree": 2, "disagree": 0, "too_close_to_tell": 1}, "mean_difference": 0.0933, "mean_absolute_difference_as_percent_of_the_mean_size": 8.1, "mean_absolute_difference_in_changes_between_members_as_percent_of_their_mean_size": 28.6}, "RPBE against r²SCAN+rVV10": {"on_each_member's_sign": {"agree": 0, "disagree": 3}, "on_each_pair's_order": {"agree": 1, "disagree": 1, "too_close_to_tell": 1}, "mean_difference": 1.3, "mean_absolute_difference_as_percent_of_the_mean_size": 112.4, "mean_absolute_difference_in_changes_between_members_as_percent_of_their_mean_size": 228.6}}}, {"quantity": "the reaction energy, in eV", "methods_and_checks": ["A model of a step in thermal atomic layer etching. Materials and reagents are varied systematically, so this pair needn't be a known or workable etch. A star marks what is bound to the surface. Each gas is the one written molecule, though some would condense or form dimers, as those of Al and Ga do strongly. Plane-wave PAW DFT on slabs in the DFT code, with no zero-point terms. A learned potential proposed the structures, r²SCAN+rVV10 converged them, and any other method is a single point on those. This sort missed our check against the temperatures at which chlorosilanes begin to exchange Cl for F on fluoride powders, which tests only an order. Over 14 cases, the path's highest point over the free reagent in r²SCAN+rVV10 put 16 of 22 like pairs (73%) in the measured order, where the mark was 75% and chance gives 50%. No other reagent or sort of surface was tested. Si(CH₃)₄, which doesn't react, lay above SiCl₄ on 5 of the 5 fluorides that have both values, where the mark was 5 of 6. No single step's measured barrier was found. RPBE has no dispersion term, so can put a state that dispersion binds, as it does a large adsorbed molecule, far too high. The methods' agreement is therefore also counted without it. A search with twice the effort and another seed led DFT to a highest saddle or a product over 0.1 eV lower in 8 of 28 repeated cases (by up to 1.19 eV), and to another sort of outcome in 3. On bare oxides alone, it found a lower one in 4 of 7. "], "members": [{"member": "BCl₃", "note": "F* + BCl₃ → Cl* + BFCl₂. It's on the prepared surface, which can rebuild to a lower form. The surface after is in the lowest form that was found with the ligand on that atom, and not the path's own. Its own record lists a doubt.", "r²SCAN+rVV10": -1.19, "rev-vdW-DF2": -1.1, "RPBE": -0.91, "HSE06-D3(BJ)": -1.24, "ωB97M-V": -1.19}, {"member": "BFCl₂", "note": "F* + BFCl₂ → Cl* + BF₂Cl. It's on the prepared surface, which can rebuild to a lower form. The surface after is in the lowest form that was found with the ligand on that atom, and not the path's own. Its own record lists a doubt.", "r²SCAN+rVV10": -1.22, "rev-vdW-DF2": -1.14, "RPBE": -0.93, "HSE06-D3(BJ)": -1.28, "ωB97M-V": -1.22}, {"member": "BF₂Cl", "note": "F* + BF₂Cl → Cl* + BF₃. It's on the prepared surface, which can rebuild to a lower form.", "r²SCAN+rVV10": -1.18, "HSE06-D3(BJ)": -1.25, "rev-vdW-DF2": -1.12, "RPBE": -0.98, "ωB97M-V": -1.17}], "agreement": {"margin": 0.03, "all methods but RPBE": {"on_each_member's_sign": {"agree": 3, "disagree": 0}, "on_each_pair's_order": {"agree": 0, "disagree": 0, "too_close_to_tell": 3}}, "all methods": {"on_each_member's_sign": {"agree": 3, "disagree": 0}, "on_each_pair's_order": {"agree": 0, "disagree": 1, "too_close_to_tell": 2}}, "rev-vdW-DF2 against r²SCAN+rVV10": {"on_each_member's_sign": {"agree": 3, "disagree": 0}, "on_each_pair's_order": {"agree": 0, "disagree": 0, "too_close_to_tell": 3}, "mean_difference": 0.0767, "mean_absolute_difference_as_percent_of_the_mean_size": 6.4, "mean_absolute_difference_in_changes_between_members_as_percent_of_their_mean_size": null}, "HSE06-D3(BJ) against r²SCAN+rVV10": {"on_each_member's_sign": {"agree": 3, "disagree": 0}, "on_each_pair's_order": {"agree": 0, "disagree": 0, "too_close_to_tell": 3}, "mean_difference": -0.06, "mean_absolute_difference_as_percent_of_the_mean_size": 5.0, "mean_absolute_difference_in_changes_between_members_as_percent_of_their_mean_size": null}, "ωB97M-V against r²SCAN+rVV10": {"on_each_member's_sign": {"agree": 3, "disagree": 0}, "on_each_pair's_order": {"agree": 1, "disagree": 0, "too_close_to_tell": 2}, "mean_difference": 0.00333, "mean_absolute_difference_as_percent_of_the_mean_size": 0.3, "mean_absolute_difference_in_changes_between_members_as_percent_of_their_mean_size": null}, "RPBE against r²SCAN+rVV10": {"on_each_member's_sign": {"agree": 3, "disagree": 0}, "on_each_pair's_order": {"agree": 0, "disagree": 1, "too_close_to_tell": 2}, "mean_difference": 0.257, "mean_absolute_difference_as_percent_of_the_mean_size": 21.4, "mean_absolute_difference_in_changes_between_members_as_percent_of_their_mean_size": null}}}]}